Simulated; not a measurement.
{"formula": "CrI2·2H2O", "space_group": "C2/m", "property": "band gap", "method": {"name": "HSE06, without phonons or spin–orbit coupling, but for the values that name the coupling", "program": "dft", "known_error": "In our tests on 44 magnetic insulators of 3d metals, HSE06 missed the measured gap, mostly an edge of absorption, by 0.7 eV on average, and was usually too wide."}, "notes": ["The least direct gap is taken within one spin.", "HSE06's band edges were sought on its k-mesh, at points where the ground state's bands lie at or near their edges, and where its own levels pointed to a narrower gap. So a place that symmetry doesn't fix is usually taken from those bands, and is only rough.", "That is with the moments along c, and is only an estimate, since a magnet's band edges may be other states in the two methods.", "Coordinates of k are in the reciprocal axes of the conventional cell.", "The remaining notes are on the crystal's structure and ground state.", "r²SCAN+U+rVV10 can choose the wrong magnetic order, or give one to a crystal that really has none."], "caution": "The crystal's structure or ground state is in some doubt; see the notes after the results.", "values": {"band_gap_eV": 2.43, "gap_type": "indirect", "valence_top_at": "Γ", "conduction_bottom_at": "near k = (0.28, 0, 0.45)", "least_direct_gap_eV": 2.59, "least_direct_gap_at": "zone-boundary point k = (0, 1, 0)", "band_gap_with_spin_orbit_eV": 2.42, "sizes_of_the_largest_moments_within_atomic_spheres_μB": {"Cr": 3.13}}, "structure": {"cell": {"a": 8.204, "b": 8.887, "c": 4.204, "beta": 96.64}, "sites": [["Cr", "2a", 0, 0, 0], ["O", "4g", 0, 0.2274, 0], ["H", "8j", 0.0752, 0.292, 0.1357], ["I", "4i", 0.2531, 0, 0.5841]], "relaxed_in": "r²SCAN+U+rVV10 (U = 1 eV on Cr)", "starting_structure": "a calculated one from the Alexandria database"}, "ground_state": {"method": "r²SCAN+U+rVV10", "program": "dft", "energy_above_hull_meV_per_atom": 12, "band_gap_eV": 1.18, "band_gap_with_spin_orbit_eV": 1.16, "magnetic_order": "ferromagnetic"}, "notes_on_the_results": {"notes": ["Both edges belong to the majority spin.", "The gap with spin–orbit coupling is HSE06's, less the 0.01 eV that the coupling takes from the gap in r²SCAN+U+rVV10 on this structure.", "The remaining notes are on the crystal's structure and ground state.", "The crystal's relaxation moved far from the starting structure."]}, "run_times": {"this_property": ["HSE06 single point with band energies (9 atoms, 54 k-points, bands at 9 k-points, spin-polarised): 16 s on 16 vCPUs (AMD EPYC)."]}}